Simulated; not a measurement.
{"formula": "Na2Cr2O7·2H2O", "space_group": "P2_1", "property": "refractive index and optical absorption", "method": {"name": "r²SCAN by independent particles, moved to HSE06's gap, without excitons, local fields, phonons or spin–orbit coupling", "program": "dft", "known_error": "In our tests on 54 crystals with direct gaps over 1.2 eV, it missed the refractive index measured below the gap by 3% on average, while Abbe numbers were about a quarter too high, and absorption near the edge was often only half the measured."}, "notes": ["The chromate ion also absorbs light below this gap, by an excitation within the ion, so the gap is no edge of absorption. The onsets and the Abbe number are then too high, and the index too low.", "The onsets share the error of HSE06's gap. We have no test on chromates, and in our tests on 35 oxides of other early transition metals with wide gaps, HSE06 lay 1.0 eV above the measured edge of absorption on average.", "The remaining notes are on the crystal's structure and ground state.", "In a chromate or an alkali metal's vanadate, the gap in r²SCAN can be too wide, as four were by 15 to 23% in our tests."], "values": {"refractive_index_at_long_wavelengths": 1.83, "electronic_permittivity": 3.36, "refractive_index_at_589_nm": 1.89, "refractive_index_at_589_nm_by_polarisation": {"nearly perpendicular to the ab plane": 1.85, "at 3° from a": 1.89, "along b": 1.94}, "birefringence_at_long_wavelengths": 0.078, "birefringence_at_589_nm": 0.084, "abbe_number": 19, "onset_of_direct_absorption_at_1_per_μm_eV": 4.32, "onset_above_band_gap_eV": 0.02, "onset_of_direct_absorption_at_10_per_μm_eV": 4.43, "direct_absorption_at_589_nm_per_μm": 0, "efficiency_of_an_ideal_solar_cell_0.5_μm_thick_by_direct_absorption_percent": 0.0}, "measured": ["Measured: refractive index 1.6994 (single listed value).", "Measured: refractive index 1.6994 (at 589 nm, anisotropic crystal)."], "structure": {"cell": {"a": 6.055, "b": 10.669, "c": 12.656, "beta": 95.05}, "sites": [["Na", "2a", 0.0365, 0, 0.2442], ["Na", "2a", 0.1076, 0.4734, 0.4694], ["Na", "2a", 0.3234, -0.0004, 0.7722], ["Na", "2a", 0.3465, 0.5121, 0.9835], ["Cr", "2a", 0.1489, 0.3192, 0.1972], ["Cr", "2a", 0.1618, 0.8178, 0.0119], ["Cr", "2a", 0.3552, 0.7621, 0.5489], ["Cr", "2a", 0.4416, 0.31, 0.6648], ["O", "2a", -0.0013, 0.9055, 0.0732], ["O", "2a", 0.0087, 0.5985, 0.3106], ["O", "2a", 0.1065, 0.6727, 0.0319], ["O", "2a", 0.1148, 0.8479, 0.8742], ["O", "2a", 0.1194, 0.7997, 0.4905], ["O", "2a", 0.1172, 0.3352, 0.3209], ["O", "2a", 0.1349, 0.0819, 0.4201], ["O", "2a", 0.1938, 0.3368, 0.6956], ["O", "2a", 0.2184, 0.1784, 0.1725], ["O", "2a", 0.3157, 0.5894, 0.8056], ["O", "2a", 0.3226, 0.4191, 0.1563], ["O", "2a", 0.3427, 0.1197, 0.9288], ["O", "2a", 0.3818, 0.82, 0.6665], ["O", "2a", 0.3808, 0.6115, 0.5531], ["O", "2a", 0.3904, 0.913, 0.2813], ["O", "2a", 0.4187, 0.8455, 0.0478], ["O", "2a", 0.4331, 0.3243, 0.5248], ["O", "2a", 0.4808, 0.6705, 0.3012], ["H", "2a", 0.0349, 0.1856, 0.6811], ["H", "2a", 0.1137, 0.172, 0.4167], ["H", "2a", 0.151, 0.6042, 0.2814], ["H", "2a", 0.197, 0.1311, 0.9542], ["H", "2a", 0.295, 0.0717, 0.4271], ["H", "2a", 0.3464, 0.6755, 0.7878], ["H", "2a", 0.4049, 0.2039, 0.9281], ["H", "2a", 0.4297, 0.5421, 0.7731]], "relaxed_in": "r²SCAN", "starting_structure": "a calculated one from the Materials Project"}, "ground_state": {"method": "r²SCAN", "program": "dft", "energy_above_hull_meV_per_atom": 1, "magnetic_order": "none"}, "notes_on_the_results": {"notes": ["Every transition is moved up by 1.23 eV, which makes the least direct gap 4.30 eV, as in HSE06. That is also its band gap.", "The transition across r²SCAN's least direct gap, at Γ, is forbidden or nearly so: its Kane energy 2|p|²/m is under 0.01 eV. The first transition at that point whose mean Kane energy is 1 eV or more lies 0.73 eV higher.", "The polarisations' onsets lie close together: their spread, from where one reaches 1 per μm to where all do, is 0.03 eV.", "Up to 11 eV, the mean ε₂, smoothed by 0.1 eV, has 5 peaks, of which the lowest in energy and the most prominent are 4.9 at 5.1 eV, 2.8 at 6.0 eV, 4.3 at 6.9 eV and 3.9 at 8.5 eV."]}, "run_times": {"this_property": ["HSE06 single point with band energies (68 atoms, 6 k-points, bands at 6 k-points): 39 s on 32 vCPUs (AMD EPYC).", "r²SCAN single point with independent-particle optics (68 atoms, 24 k-points, 12-point k-mesh for the optics, 431 bands, k·p interpolation between the k-points): 87 s on 16 vCPUs (AMD EPYC).", "r²SCAN single point with independent-particle optics (68 atoms, 24 k-points, 1 k-point for the optics, 140 empty bands): 80 s on 16 vCPUs (AMD EPYC).", "Together these used 65 vCPU-minutes."]}}